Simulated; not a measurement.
{"formula": "NiMnIn2O6", "space_group": "P2_1/c", "property": "relaxed structure and formation energy", "method": {"name": "r²SCAN+U (U = 2.4 eV on Ni and 1.7 eV on Mn)", "program": "dft", "known_error": "On oxides and halides with a U in our tests, it missed measured formation enthalpies by 0.03 eV per atom and volumes by 1% on average. Its competing phases and elements may have used any of our builds. Put on one zero, their energies agreed within 0.13 meV per atom in nine of ten, but about one magnetic run in fifty ended in another state."}, "notes": ["A learned potential took the relaxation's first steps, and DFT finished it. No distortion of lower symmetry was looked for, except any that an order of spins or orbitals brings, so the crystal may be unstable against one.", "The hull is built from a list of measured and predicted phases of these elements, in the same method. Most of those were relaxed by a learned potential and then loosely by DFT, which in a few left the potential's cell as it was.", "The energies of the metals with a U, and of O₂, F₂ and Cl₂, each have a shift that is fitted to measured formation enthalpies.", "A label such as O1 counts that element's sites, in the structure's order.", "Our list of phases has no other structure of this formula, so none was compared.", "In our tests on oxides, the gap in r²SCAN with a U missed measured ones by 0.5 eV on average, and was about as often too wide as too narrow.", "r²SCAN+U can choose the wrong magnetic order, or give one to a crystal that really has none."], "values": {"formation_energy_eV_per_atom": -1.754, "energy_above_hull_meV_per_atom": 43, "band_gap_eV": 1.78, "gap_is_direct": false, "least_direct_gap_eV": 1.93, "density_g_per_cm3": 7.0, "volume_Å3_per_atom": 10.41, "magnetic_order": "ferromagnetic", "kind_of_order_is_decided_in_this_method": true, "net_moment_μB_per_formula_unit": 5.0, "dimensions_of_bonding": 3, "is_polar": false, "nearest_neighbours_Å": {"Mn–O": 1.89, "Ni–O": 2.02, "In–O": 2.14}, "neighbours": {"Ni": "6 O (2 at 2.02, 2 at 2.04 and 2 at 2.11 Å) [NiO₆ octahedron, angles 85 to 95°]", "Mn": "6 O (2 at 1.89, 2 at 1.91 and 2 at 1.94 Å) [MnO₆ octahedron]", "In": "8 O at 2.14 to 2.79 Å [1 more O at 3.17 Å]", "O1": "1 Mn at 1.89 Å, 1 Ni at 2.02 Å and 3 In (1 at 2.16, 1 at 2.41 and 1 at 2.70 Å)", "O2": "1 Mn at 1.91 Å, 1 Ni at 2.04 Å and 3 In (1 at 2.15, 1 at 2.36 and 1 at 2.79 Å)", "O3": "1 Mn at 1.94 Å, 1 Ni at 2.11 Å and 2 In at 2.14 and 2.17 Å"}, "shortest_distances_of_other_pairs_Å": {"Ni–In": 3.0, "Mn–In": 3.02, "In–In": 3.55, "Ni–Mn": 3.71}, "lowest_mixture_of_other_formulas": [{"formula": "In2O3", "space_group": "Ia-3", "share_of_atoms": 0.5, "formation_energy_eV_per_atom": -1.94, "structure_is_from": "the Materials Project"}, {"formula": "NiMnO3", "space_group": "R-3", "share_of_atoms": 0.5, "formation_energy_eV_per_atom": -1.655, "structure_is_from": "the Materials Project"}], "energy_above_that_mixture_meV_per_atom": 43}, "structure": {"cell": {"a": 5.139, "b": 5.352, "c": 9.136, "beta": 124.02}, "sites": [["Ni", "2a", 0, 0, 0], ["Mn", "2d", 0.5, 0, 0.5], ["In", "4e", 0.2246, 0.0631, 0.7472], ["O", "4e", 0.1406, 0.1896, 0.4377], ["O", "4e", 0.2448, 0.7062, 0.4281], ["O", "4e", 0.3882, 0.0577, 0.2621]], "relaxed_in": "r²SCAN+U (U = 2.4 eV on Ni and 1.7 eV on Mn)", "before_relaxation": {"source": "a calculated one from the Materials Project", "space_group": "P2_1/c", "cell": {"a": 5.209, "b": 5.416, "c": 9.277, "beta": 123.84}, "sites": [["Ni", "2a", 0, 0, 0], ["Mn", "2d", 0.5, 0, 0.5], ["In", "4e", 0.2237, 0.0615, 0.7466], ["O", "4e", 0.1406, 0.191, 0.4378], ["O", "4e", 0.2416, 0.7065, 0.4269], ["O", "4e", 0.3877, 0.0591, 0.2617]]}}, "measured": ["The measured magnetic order is antiferromagnetic, in an incommensurate pattern (quoted by Majumder et al., arXiv:2203.03676, 2022).", "A real order can be non-collinear, or repeat over a longer distance than any of the few arrangements that are calculated."], "notes_on_the_results": {"notes": ["Through its 6 O, Ni shares faces with 2 In, edges with 4 In, and corners with 6 Mn and 2 In. Through its 6 O, Mn shares faces with 2 In, edges with 4 In, and corners with 6 Ni and 2 In. Through its 8 O, In shares faces with 1 Ni and 1 Mn, edges with 2 Ni, 2 Mn and 4 In, and corners with 1 Ni, 1 Mn and 6 In.", "The formation energy is relative to Ni's fitted energy, Mn's fitted energy, tetragonal In and O₂'s fitted energy.", "The relaxed crystal is itself among the listed phases, one from the Materials Project, and the Materials Project or the COD lists a sample in its space group.", "Occupations of the d shells' natural orbitals, out of 1 for each spin, with U = 1.7 eV on Mn and 2.4 eV on Ni: Ni, majority 1.00 × 3, 0.98 × 2 and minority 0.99 × 3, 0.16, 0.14; Mn, majority 1.00, 0.99 × 2, 0.52 × 2 and minority 0.31, 0.30, 0.11 × 2, 0.10.", "The band gap is indirect, from the zone-boundary point k = (0.5, 0, 0) to a point near k = (0.13, 0, 0.21). Both edges of the gap belong to the majority spin. The least direct gap within one spin lies at the zone-boundary point k = (0.5, 0, 0). Here k is in the reciprocal axes of the conventional cell."]}, "run_times": {"relaxation_and_ground_state": ["r²SCAN+U single point, 8 runs (20 atoms): from 13 s (64 k-points, spin-polarised, light settings) to 48 s (200 k-points, spin-polarised) on 4 vCPUs, summing to 2.7 min.", "r²SCAN+U single point, 19 runs (spin-polarised): from 8 s (20 atoms, 54 k-points, light settings) to 46 s (40 atoms, 100 k-points) on 16 vCPUs (AMD EPYC), summing to 4.9 min.", "r²SCAN+U relaxation (20 atoms, 48 k-points, spin-polarised, 5 steps): 31 s on 4 vCPUs (AMD EPYC 9R45).", "r²SCAN+U relaxation, 3 runs (spin-polarised): from 15 s (20 atoms, 54 k-points, 5 steps) to 29 s (40 atoms, 24 k-points, 4 steps) on 16 vCPUs (AMD EPYC), summing to 72 s.", "r²SCAN+U single point with band energies, 3 runs (20 atoms, 200 k-points, spin-polarised): from 51 s (bands at 39 k-points) to 69 s (bands at 104 k-points) on 4 vCPUs (Intel Xeon 6975P-C), summing to 3.0 min.", "Together these used 2.0 vCPU-hours."]}}